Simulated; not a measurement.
{"formula": "Ca3Ga4Ge4", "space_group": "C2/m", "property": "electric field gradients and quadrupole couplings", "method": {"name": "r²SCAN", "program": "dft", "known_error": "In our tests on 74 crystals, 83 quadrupole couplings of various elements lay typically 10% from the measured ones, and within 25% four times in five, though small ones can be far off."}, "notes": ["The gradients are for atoms at rest. Vzz is the tensor's principal value of largest size. A coupling is the size of eQVzz/h, for the isotope's tabulated quadrupole moment Q (Stone, IAEA, INDC(NDS)-0833, 2021). A site's number counts its element's sites in the structure's order."], "caution": "Some of these results are doubtful; see the notes after them.", "values": {"sites": {"Ca1": {"Vzz_1e21_V_per_m2": 1.34, "asymmetry": 0.0, "isotope": "43Ca", "quadrupole_coupling_size_MHz": 1.32, "highest_NQR_line_MHz": 0.283}, "Ca2": {"Vzz_1e21_V_per_m2": 0.98, "asymmetry": 0.93, "isotope": "43Ca", "quadrupole_coupling_size_MHz": 0.964, "highest_NQR_line_MHz": 0.188}, "Ga1": {"Vzz_1e21_V_per_m2": 3.59, "asymmetry": 0.31, "Vzz_axis": "at 20° to its shortest bond (to Ge)", "isotope": "69Ga", "quadrupole_coupling_size_MHz": 14.8, "highest_NQR_line_MHz": 7.53}, "Ga2": {"Vzz_1e21_V_per_m2": 5.18, "asymmetry": 0.57, "Vzz_axis": "at 89° to its shortest bond (to Ge)", "isotope": "69Ga", "quadrupole_coupling_size_MHz": 21.4, "highest_NQR_line_MHz": 11.3}, "Ge1": {"Vzz_1e21_V_per_m2": 6.02, "asymmetry": 0.15, "isotope": "73Ge", "quadrupole_coupling_size_MHz": 28.5, "highest_NQR_line_MHz": 4.74}, "Ge2": {"Vzz_1e21_V_per_m2": 3.57, "asymmetry": 0.18, "isotope": "73Ge", "quadrupole_coupling_size_MHz": 16.9, "highest_NQR_line_MHz": 2.81}}}, "structure": {"cell": {"a": 24.834, "b": 4.159, "c": 4.718, "beta": 98.86}, "sites": [["Ca", "2a", 0, 0, 0], ["Ca", "4i", 0.3578, 0, 0.8814], ["Ga", "4i", 0.0941, 0, 0.4962], ["Ga", "4i", 0.2461, 0, 0.2555], ["Ge", "4i", 0.1931, 0, 0.7048], ["Ge", "4i", 0.4523, 0, 0.3705]], "relaxed_in": "r²SCAN", "starting_structure": "a calculated one from the Alexandria database"}, "ground_state": {"method": "r²SCAN", "program": "dft", "energy_above_hull_meV_per_atom": 85, "magnetic_order": "none"}, "notes_on_the_results": {"notes": ["By Löwdin's projections, Ga1's p orbital along the axis of Vzz holds 0.73 electrons, and the two across it 0.79 each on average; Ga2's p orbital along the axis of Vzz holds 0.57 electrons, and the two across it 0.69 each on average. These counts move charge from anions to cations, so they compare only between sites with like neighbours, and to about 0.03 electron. In our tests an imbalance of under 0.2 electron followed the gradient poorly.", "At Ca1, Ca2, Ge1 and Ge2, a coarser mesh of k-points may change the gradient by up to a quarter, or by 0.04 × 10²¹ V/m² where it is small.", "Where the asymmetry is near 1, Vzz's sign and axis say little.", "The remaining notes are on the crystal's structure and ground state.", "The crystal's relaxation began in space group P-1 with 11 atoms in the primitive cell, and ended within 0.03 Å of the higher symmetry of space group C2/m."]}, "run_times": {"this_property": ["r²SCAN single point with electric field gradients, 2 runs (11 atoms): 25 s (432 k-points) and 40 s (880 k-points) on 16 vCPUs (AMD EPYC).", "r²SCAN single point (11 atoms, 432 k-points): 39 s on 16 vCPUs (AMD EPYC).", "Together these used 28 vCPU-minutes."]}}